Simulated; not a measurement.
{"formula": "Ba6SrMg2", "space_group": "C2/m", "property": "electric field gradients and quadrupole couplings", "method": {"name": "r²SCAN", "program": "dft", "known_error": "In our tests on 74 crystals, none a known magnet or with a U, 83 quadrupole couplings lay typically 10% from the measured ones, but small ones can be far off, and in four salts with nearly degenerate d orbitals Fe's Mössbauer splittings were mostly 1.6 to 3 times too large."}, "notes": ["The gradients are for atoms at rest. Vzz is the tensor's principal value of largest size. A coupling is the size of eQVzz/h, for the isotope's tabulated quadrupole moment Q (Stone, IAEA, INDC(NDS)-0833, 2021). A site's number counts its element's sites in the structure's order.", "The gradients are those of the magnetic state, whose order, uneven filling of the orbitals or slight distortion can give a site a gradient or an asymmetry that the structure's symmetry forbids. Where it makes a site's atoms differ, the largest is given. An NQR line leaves out the hyperfine field of that order, which would split it."], "caution": "Some of these results are doubtful; see the notes after them.", "structure": {"cell": {"a": 15.094, "b": 4.494, "c": 15.132, "beta": 108.92}, "sites": [["Ba", "4i", 0.0223, 0, 0.3339], ["Ba", "4i", 0.3054, 0, 0.4013], ["Ba", "4i", 0.3068, 0, 0.1241], ["Sr", "2a", 0, 0, 0], ["Mg", "4i", 0.3597, 0, 0.7982]], "relaxed_in": "r²SCAN", "starting_structure": "a calculated one from the Alexandria database"}, "values": {"sites": {"Ba1": {"Vzz_1e21_V_per_m2": 6.45, "asymmetry": 0.01, "isotope": "137Ba", "quadrupole_coupling_size_MHz": 36.8, "highest_NQR_line_MHz": 18.4}, "Ba2": {"Vzz_1e21_V_per_m2": 5.72, "asymmetry": 0.41, "isotope": "137Ba", "quadrupole_coupling_size_MHz": 32.6, "highest_NQR_line_MHz": 16.8}, "Ba3": {"Vzz_1e21_V_per_m2": 4.15, "asymmetry": 0.78, "isotope": "137Ba", "quadrupole_coupling_size_MHz": 23.7, "highest_NQR_line_MHz": 13.0}, "Sr": {"Vzz_1e21_V_per_m2": -1.18, "asymmetry": 0.24, "isotope": "87Sr", "quadrupole_coupling_size_MHz": 8.68, "highest_NQR_line_MHz": 1.44}, "Mg": {"Vzz_1e21_V_per_m2": -0.3, "asymmetry": 0.74, "Vzz_axis": "at 62° to its shortest bond (to Ba)", "isotope": "25Mg", "quadrupole_coupling_size_MHz": 1.46, "highest_NQR_line_MHz": 0.402}}}, "ground_state": {"method": "r²SCAN", "program": "dft", "energy_above_hull_meV_per_atom": 39, "magnetic_order": "antiferromagnetic"}, "notes_on_the_results": {"notes": ["At Ba1, Ba2, Ba3 and Sr, a coarser mesh of k-points may change the gradient by up to a quarter, or by 0.04 × 10²¹ V/m² where it is small.", "The remaining notes are on the crystal's structure and ground state.", "DFT often gives a metal weak moments that the real one lacks, so this one's may not be real."]}, "run_times": {"this_property": ["r²SCAN single point with electric field gradients, with its SCF unconverged, 2 runs (18 atoms, 300 k-points, spin-polarised): 11 to 22 min each on 16 vCPUs (AMD EPYC).", "r²SCAN single point with electric field gradients (18 atoms, 300 k-points, spin-polarised): 10 min on 32 vCPUs (AMD EPYC).", "r²SCAN single point with electric field gradients (18 atoms, 108 k-points, spin-polarised): 12 min on 16 vCPUs (AMD EPYC).", "Together these used 17 vCPU-hours."]}}